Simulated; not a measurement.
{"material": "amorphous Ta₅₇Ti₃₀Al₈La₅ oxide", "family": "amorphous high-κ oxides", "design": {"base": "Ta", "second": "Ti", "second_percent": 30, "third": "Al", "third_percent": 8, "fourth": "La", "fourth_percent": 5, "nitrogen": 0}, "nominal_atomic_percent": {"Al": 2.48, "La": 1.55, "O": 68.94, "Ta": 17.7, "Ti": 9.32}, "method": "One cell of this glass, which learned potentials quenched from the melt and DFT then relaxed. One cell's values scatter about the glass's. Springs kept the hot anions from pairing. So fast a quench leaves more disorder than a real glass has, and the composition may really crystallise or unmix. VASP then calculated the cells in r²SCAN+rVV10 at one k-point, without spin. A cell counts as relaxed if no force is over 0.15 eV/Å. A learned potential proposes how the ions follow a strain or a field, and directions in which it slides are pinned. That can leave one cell's modulus a fifth too high. The moduli are Voigt's averages, an upper bound. Neighbours are counted within 1.32 times the cation's usual distance to its three nearest anions, and their means are over the cations. The mean bond length averages each kind of bond's median. The formation energy is from the elements' crystals and molecules, whose runs had their own cutoff and k-meshes, with no correction. The electrons' responses are plain r²SCAN's. The spectrum is of independent electrons on a finer mesh, with the empty bands raised by HSE06's shift. Tauc's line is fitted where α is 30,000 to 200,000 per cm, and no gap is given where it ends well below the cells' lowest transitions. The index is at 633 nm, from ε∞ in a finite field, with that spectrum's dispersion.", "check_against_measurements": {"summary": "Against measurements on dense films and bulk glasses of oxides and oxynitrides, this method's mean error, and its root-mean-square error in a change, were: density 1% low and 5% (45 cases); Young's modulus 18% low and 21% (29 cases); index 1% high and 3% (34 cases); dielectric constant κ 3% low and 37% (76 cases); Tauc gap 13% low and 23% (31 cases, and 1 with no value). Over amorphous materials of all sorts, they were 1% high and 2% for 50 bond lengths, and 1% high and 13% for 53 coordination numbers. No formation energy or thermal conductivity was compared.", "properties": {"density": {"bar": "met", "least_change_taken_as_resolved": "12%"}, "Young's modulus": {"bar": "missed, with an error in a change of 21% (23% among films), against a bar of 11% and 64% for predicting no change", "least_change_taken_as_resolved": "26%"}, "refractive index": {"bar": "missed, with an error in a change of 4.1% among films, against a bar of 3.5% and 19% for predicting no change", "least_change_taken_as_resolved": "7%"}, "dielectric constant κ": {"bar": "missed, with an error in a change of 37% (45% among films), against a bar of 15% and 90% for predicting no change", "least_change_taken_as_resolved": "57%"}, "Tauc gap": {"bar": "missed, with an error in a change of 23%, against a bar of 9% and 39% for predicting no change", "least_change_taken_as_resolved": "26%"}, "mean bond length": {"bar": "missed, with an error in a change of 2.7% among films, against a bar of 2% and 22% for predicting no change", "least_change_taken_as_resolved": "4%"}, "mean coordination number": {"bar": "missed, with an error in a change of 13% (15% among films), against a bar of 10% and 69% for predicting no change", "least_change_taken_as_resolved": "17%"}}}, "atoms_in_the_cell": {"Al": 2, "La": 2, "O": 69, "Ta": 18, "Ti": 9}, "density_g_per_cm3": 6.444, "youngs_modulus_gpa": 113.709, "mean_coordination": 5.581, "mean_bond_length_angstrom": 1.982, "formation_energy_ev_per_atom": -3.176, "static_dielectric_constant": 21.628, "refractive_index": 2.156, "tauc_gap_ev": 4.453, "bulk_modulus_gpa": 99.836, "shear_modulus_gpa": 43.395, "electronic_dielectric_constant": 4.447, "hse06_gap_between_levels_at_gamma_ev": 4.476, "failures": [], "structure_from_the_learned_potential": {"cubic_cell_side_angstrom": 10.965, "positions_angstrom": {"Al": [[7.166, 4.876, 5.871], [7.072, 2.212, 4.509]], "La": [[1.087, 2.53, 3.67], [8.343, 0.959, 9.464]], "O": [[3.191, 4.429, 3.983], [1.028, 2.495, 9.444], [9.445, 2.006, 7.82], [2.576, 9.906, 6.899], [5.759, 5.174, 2.525], [8.562, 7.469, 6.835], [1.916, 0.045, 10.185], [2.461, 5.85, 10.323], [1.272, 8.289, 10.196], [1.13, 5.057, 8.291], [5.768, 8.607, 7.085], [3.661, 9.334, 1.101], [7.164, 0.177, 0.46], [6.989, 5.334, 7.531], [1.165, 3.19, 1.008], [8.385, 5.736, 4.933], [7.48, 9.334, 4.997], [7.396, 0.76, 5.396], [10.121, 1.313, 5.239], [5.612, 2.761, 1.405], [3.054, 1.599, 7.859], [0.107, 5.787, 0.047], [7.597, 6.693, 0.812], [2.181, 6.807, 1.887], [0.812, 2.975, 6.561], [5.415, 0.306, 2.324], [2.835, 1.383, 5.108], [1.472, 7.694, 7.728], [4.916, 6.816, 0.46], [9.549, 4.762, 7.213], [2.953, 10.354, 3.318], [7.936, 1.899, 3.043], [10.029, 7.259, 8.798], [10.219, 3.818, 4.531], [0.76, 0.826, 1.972], [8.821, 4.778, 2.109], [10.231, 0.598, 0.015], [9.552, 10.422, 3.268], [7.818, 3.265, 5.685], [4.557, 0.718, 10.496], [8.739, 9.43, 9.546], [5.245, 0.466, 7.555], [0.106, 9.925, 8.203], [7.222, 7.323, 9.288], [5.387, 2.482, 4.096], [4.616, 6.256, 8.777], [10.033, 7.185, 3.777], [8.108, 2.745, 0.378], [3.57, 6.925, 6.039], [1.796, 8.212, 4.439], [9.875, 9.28, 5.793], [7.187, 7.398, 3.54], [8.047, 10.322, 7.411], [6.425, 8.847, 1.448], [3.496, 4.494, 1.165], [9.236, 8.992, 0.99], [5.59, 5.046, 5.217], [3.72, 8.922, 9.038], [0.859, 9.153, 1.915], [8.814, 5.008, 9.839], [4.354, 7.742, 3.138], [3.267, 2.12, 2.6], [6.044, 9.321, 10.064], [3.808, 3.487, 9.444], [0.581, 4.968, 2.769], [4.851, 10.718, 5.197], [6.14, 4.615, 10.648], [3.355, 4.094, 6.866], [6.455, 2.336, 8.979]], "Ta": [[5.836, 7.068, 2.28], [1.94, 3.376, 7.985], [0.789, 6.566, 9.398], [5.189, 10.267, 0.718], [9.781, 3.073, 6.397], [1.559, 5.156, 1.145], [9.478, 8.988, 7.827], [7.743, 8.44, 0.009], [4.554, 3.648, 2.731], [8.589, 7.664, 4.833], [4.743, 1.837, 9.028], [1.895, 9.534, 8.99], [0.912, 1.46, 0.126], [6.423, 10.275, 6.275], [5.399, 7.963, 8.785], [2.502, 8.517, 2.646], [4.377, 5.296, 10.443], [7.892, 4.668, 0.397]], "Ti": [[2.319, 8.146, 6.155], [9.138, 10.819, 4.957], [10.439, 10.238, 1.697], [9.832, 5.275, 3.496], [4.019, 0.728, 3.597], [8.473, 5.93, 8.218], [7.046, 1.673, 1.53], [3.879, 5.166, 5.537], [3.529, 0.456, 6.452]]}}, "structure_relaxed_by_dft": {"cubic_cell_side_angstrom": 10.97, "positions_angstrom": {"Al": [[7.164, 4.88, 5.868], [7.07, 2.209, 4.514]], "La": [[1.095, 2.555, 3.67], [8.349, 0.973, 9.465]], "O": [[3.188, 4.438, 3.988], [1.048, 2.501, 9.457], [9.473, 1.995, 7.821], [2.578, 9.904, 6.914], [5.768, 5.177, 2.509], [8.578, 7.469, 6.849], [1.925, 0.045, 10.19], [2.454, 5.859, 10.342], [1.275, 8.293, 10.207], [1.144, 5.059, 8.299], [5.763, 8.609, 7.111], [3.656, 9.34, 1.094], [7.18, 0.169, 0.466], [6.99, 5.357, 7.523], [1.157, 3.194, 1.016], [8.387, 5.744, 4.943], [7.47, 9.322, 5.01], [7.384, 0.751, 5.385], [10.103, 1.319, 5.234], [5.623, 2.761, 1.417], [3.055, 1.604, 7.856], [0.092, 5.787, 0.056], [7.587, 6.696, 0.813], [2.163, 6.816, 1.893], [0.804, 2.982, 6.566], [5.412, 0.295, 2.325], [2.833, 1.386, 5.108], [1.472, 7.685, 7.738], [4.926, 6.836, 0.422], [9.557, 4.768, 7.231], [2.961, 10.356, 3.318], [7.944, 1.908, 3.051], [10.029, 7.27, 8.819], [10.227, 3.835, 4.547], [0.754, 0.821, 1.982], [8.82, 4.779, 2.124], [10.236, 0.602, 0.018], [9.537, 10.409, 3.271], [7.819, 3.267, 5.692], [4.572, 0.724, 10.493], [8.72, 9.453, 9.537], [5.243, 0.476, 7.547], [0.115, 9.922, 8.205], [7.238, 7.327, 9.301], [5.383, 2.482, 4.11], [4.607, 6.225, 8.766], [10.044, 7.193, 3.772], [8.116, 2.749, 0.378], [3.585, 6.939, 6.054], [1.812, 8.212, 4.442], [9.867, 9.277, 5.795], [7.2, 7.393, 3.532], [8.055, 10.343, 7.398], [6.434, 8.859, 1.452], [3.503, 4.502, 1.179], [9.259, 8.993, 0.978], [5.588, 5.038, 5.202], [3.722, 8.904, 9.048], [0.865, 9.165, 1.921], [8.824, 5.007, 9.845], [4.359, 7.736, 3.128], [3.28, 2.125, 2.598], [6.042, 9.32, 10.072], [3.794, 3.496, 9.452], [0.583, 4.968, 2.79], [4.848, 10.728, 5.197], [6.145, 4.616, 10.656], [3.376, 4.085, 6.864], [6.46, 2.351, 8.973]], "Ta": [[5.861, 7.078, 2.262], [1.948, 3.373, 7.989], [0.792, 6.567, 9.41], [5.191, 10.273, 0.708], [9.781, 3.077, 6.395], [1.553, 5.163, 1.15], [9.484, 8.988, 7.829], [7.752, 8.463, 0.004], [4.558, 3.661, 2.742], [8.6, 7.674, 4.839], [4.743, 1.847, 9.022], [1.904, 9.538, 8.991], [0.921, 1.458, 0.134], [6.417, 10.267, 6.294], [5.395, 7.932, 8.81], [2.526, 8.524, 2.646], [4.374, 5.289, 10.45], [7.896, 4.686, 0.403]], "Ti": [[2.318, 8.147, 6.162], [9.127, 10.829, 4.96], [10.449, 10.242, 1.708], [9.843, 5.289, 3.5], [4.032, 0.728, 3.596], [8.482, 5.936, 8.225], [7.064, 1.68, 1.526], [3.88, 5.176, 5.544], [3.524, 0.453, 6.449]]}}, "run_times": ["melt and quench on the learned potential PET-MAD-S 1.6 (with VASP's single points, to correct its pressure), 6 runs (99 to 103 atoms): 7,035 to 10,640 s each on 4 vCPUs (AMD EPYC).", "r²SCAN+rVV10 relaxation in VASP, 6 runs (99 to 103 atoms): 1,015 to 5,071 s each on 16 vCPUs (AMD EPYC, Intel Xeon).", "r²SCAN response to a field in VASP, 4 runs (100 to 103 atoms): 2,098 to 3,649 s each on 16 vCPUs (AMD EPYC).", "r²SCAN+rVV10 force constants in VASP, 4 runs (100 to 103 atoms): 705 to 1,748 s each on 16 vCPUs (AMD EPYC, Intel Xeon).", "r²SCAN+rVV10 elastic constants in VASP, 6 runs (99 to 103 atoms): 1,231 to 2,433 s each on 16 vCPUs (AMD EPYC, Intel Xeon).", "HSE06 levels in VASP, 4 runs (100 to 103 atoms): 398 to 670 s each on 16 vCPUs (AMD EPYC, Intel Xeon).", "r²SCAN optical spectrum in VASP, 4 runs (100 to 103 atoms): 752 to 990 s each on 16 vCPUs (AMD EPYC, Intel Xeon).", "r²SCAN response to a field in VASP (again, by damped steps, as the Born charges had missed their sum rule) (103 atoms): 3,934 s on 16 vCPUs (AMD EPYC)."]}